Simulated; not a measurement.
{"formula": "Y2MgVO6", "space_group": "P2_1/c", "property": "surface energy and band edges", "of": {"face": "(0 0 1)", "terminations": ["Y2O2, with 2 O at 1.44 Å beneath it as cut", "2 O, with MgV at 0.43 Å beneath it as cut"]}, "method": {"name": "r²SCAN+U (U = 1 eV on V) on a slab, with HSE06 for the band edges that are marked so", "program": "dft", "known_error": "Magnets with a gap are untested, and on ten faces of other crystals ionisation energies were on average 0.8 eV too low in r²SCAN and 0.4 eV off in HSE06, and up to 1.7 and 1.1 too low. No slab in those tests had a U."}, "notes": ["The slab was started in the crystal's magnetic order, and no other was tried at the face.", "The band edges are the crystal's own, and leave out the face's states in the gap, which either side may hold.", "The moments are sizes, for each element's outermost atoms, however deep those lie. Each is within a sphere whose radius is about 0.4 of its atom's shortest bond, so a change in that bond at the face changes the value by that alone.", "The cut breaks 20.3 Y–O (2.27 to 2.70 Å), 3.4 Mg–O (2.06 Å) and 3.4 V–O (1.88 Å) bonds per nm², for the two new faces together.", "The slab's two sides differ, so its energy and stress are their means, and any pair of numbers is in the order of the terminations.", "The slab is bare and stoichiometric. A learned potential (PET-OMat) chose its cut and starting positions, from which r²SCAN+U relaxed it, with its middle held. A reconstruction may have been missed.", "The remaining notes are on the crystal's structure and ground state.", "r²SCAN+U can choose the wrong magnetic order, or give one to a crystal that really has none.", "A U can give moments to a compound with one d electron that really has none, as it does the metal SrVO₃, and VO₂, whose ions really pair."], "caution": "Some of these results are doubtful; see the notes after them.", "values": {"mean_surface_energy_J_per_m2": 1.57, "ionisation_energy_eV": [3.42, 4.98], "electron_affinity_eV": [2.07, 3.64], "ionisation_energy_hse06_eV": [4.41, 6.04], "electron_affinity_hse06_eV": [1.44, 3.06], "filled_surface_states_above_valence_top_eV": 0.54, "mean_tensile_surface_stress_averaged_over_directions_N_per_m": 0.9, "outer_atoms_move_out_from_slab_middle_A": [{"O": {"least": 0.12, "greatest": 0.28}, "Y": -0.21}, {"O": -0.11}], "moment_within_spheres_of_topmost_atoms_μB": [{"V": 1.45}, {"V": 0.0}], "their_moment_within_spheres_in_the_crystal_μB": [{"V": 0.77}, {"V": 0.77}]}, "structure": {"cell": {"a": 5.282, "b": 5.609, "c": 9.129, "beta": 124.96}, "sites": [["Y", "4e", 0.2265, 0.0688, 0.7482], ["Mg", "2a", 0, 0, 0], ["V", "2d", 0.5, 0, 0.5], ["O", "4e", 0.1455, 0.1906, 0.4463], ["O", "4e", 0.2529, 0.7036, 0.4398], ["O", "4e", 0.3708, 0.0366, 0.2623]], "relaxed_in": "r²SCAN+U (U = 1 eV on V)", "starting_structure": "a calculated one from the Alexandria database", "slab": {"atoms": 120, "thickness_A": 22.4, "surface_cell": {"a": 5.28, "b": 11.22, "gamma": 90.0}}}, "ground_state": {"method": "r²SCAN+U", "program": "dft", "energy_above_hull_meV_per_atom": 5, "magnetic_order": "antiferromagnetic"}, "notes_on_the_results": {"notes": ["Those differ slightly, which adds to the error of any difference between the runs, and can by itself fail a check.", "In HSE06 the crystal and the slab may have their open shells in different states, so its band edges are less sure.", "In the slab's middle, the orbitals that have a U started from the crystal's own filling. Near its faces they went on from a thinner slab's, which had started from that too. The free atoms were slightly shaken. Some or all of the outer V ions ended in another filling than the crystal's. The outer ions' other fillings weren't searched, and one may lie lower.", "Another cut of this face gives 1.64 J/m², as the mean of its two sides."]}, "run_times": {"this_property": ["The learned potential PET-OMat, first guess at the structure, which DFT may not use (40 atoms): 9 s on 4 vCPUs (Intel Xeon).", "The learned potential PET-OMat, screening and relaxations of candidate slabs, 4 runs: from 94 s (at most 96 atoms, 1 face) to 14 min (at most 200 atoms, 10 faces) on 16 vCPUs (AMD EPYC), summing to 22 min.", "r²SCAN+U relaxation in a fixed cell, 11 runs (spin-polarised): from 81 s (40 atoms, 32 k-points, 6 steps) to 18 min (120 atoms, 10 k-points, cell with vacuum, 8 steps) on 16 vCPUs, summing to 70 min.", "r²SCAN+U relaxation in a fixed cell (240 atoms, 4 k-points, spin-polarised, cell with vacuum, 6 steps): 12 min on 32 vCPUs (AMD EPYC).", "r²SCAN+U single point, 19 runs (spin-polarised): from 34 s (40 atoms, 32 k-points) to 9.8 min (40 atoms, 495 k-points) on 16 vCPUs, summing to 59 min.", "r²SCAN+U single point with band energies, 5 runs (spin-polarised): from 22 s (40 atoms, 16 k-points, bands at 1 k-point) to 20 min (240 atoms, 4 k-points, bands at 14 k-points, cell with vacuum) on 16 vCPUs, summing to 47 min.", "HSE06 single point with band energies (40 atoms, 16 k-points, bands at 5 k-points, spin-polarised): 3.0 min on 16 vCPUs (AMD EPYC).", "HSE06 single point, with its SCF unconverged (160 atoms, 1 k-point, spin-polarised, cell with vacuum): 9.9 min on 32 vCPUs (Intel Xeon).", "HSE06 single point, 3 runs (spin-polarised, cell with vacuum): from 29 min (160 atoms, 1 k-point) to 3.3 h (80 atoms, 8 k-points) on 32 vCPUs (AMD EPYC), summing to 6.2 h.", "HSE06 single point (40 atoms, 12 k-points, spin-polarised, cell with vacuum): 50 min on 16 vCPUs (Intel Xeon).", "r²SCAN+U single point, with its SCF unconverged, 2 runs (120 atoms, spin-polarised, cell with vacuum): 19 min (8 k-points) and 5.0 h (55 k-points) on 32 vCPUs.", "r²SCAN+U single point, 2 runs (120 atoms, spin-polarised, cell with vacuum): 2.0 h (8 k-points) and 4.5 h (55 k-points) on 32 vCPUs (Intel Xeon).", "r²SCAN+U single point, out of memory (120 atoms, 55 k-points, spin-polarised, cell with vacuum): 39 s on 32 vCPUs (Intel Xeon).", "Together these used 655 vCPU-hours.", "These runs were for 4 cuts of its faces together."]}}